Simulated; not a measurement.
{"formula": "HfRhPdIn", "space_group": "F-43m", "property": "plasma frequency and Fermi velocity", "method": {"name": "r²SCAN", "program": "The DFT code and BoltzTraP2 26.3.1", "known_error": "In our tests on 28 metals, its plasma frequencies missed the measured ones by 13% in the median and were mostly too high, most of all in the magnets Fe and FeSn, at 1.7 and 2.6 times the measured."}, "notes": ["BoltzTraP2 interpolated the bands from 104 irreducible k-points. The sums over the Fermi surface are at 300 K, without spin–orbit coupling. The plasma frequency is Drude's, unscreened. All electrons are taken to have one mean free path λ, which isn't calculated. Correlations that make electrons heavier are left out."], "values": {"plasma_frequency_eV": 4.99, "rms_fermi_velocity_1e5_m_per_s": 5.36, "resistivity_times_mean_free_path_1e-16_ohm_m2": 10.9}, "structure": {"cell": {"a": 6.496}, "sites": [["Hf", "4a", 0, 0, 0], ["Rh", "4c", 0.25, 0.25, 0.25], ["Pd", "4d", 0.75, 0.75, 0.75], ["In", "4b", 0.5, 0.5, 0.5]], "relaxed_in": "r²SCAN", "starting_structure": "a calculated one from the Alexandria database"}, "ground_state": {"method": "r²SCAN", "program": "dft", "energy_above_hull_meV_per_atom": 36, "magnetic_order": "none"}, "notes_on_the_results": {"notes": ["On their own k-mesh, these sums have 0.57 states per eV and atom at the Fermi level."]}, "run_times": {"this_property": ["r²SCAN single point with band energies, 3 runs (4 atoms, 9×9×9 k-mesh): from 7 s (bands at 45 k-points) to 24 s (bands at 320 k-points) on 4 vCPUs (AMD EPYC), summing to 41 s.", "BoltzTraP2, band interpolation and Boltzmann transport, 2 runs (4 atoms, 4 bands): 9 s (45 irreducible k-points) and 9 s (104 irreducible k-points) on 4 vCPUs (AMD EPYC).", "Together these used 3.9 vCPU-minutes."]}}